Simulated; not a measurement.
{"formula": "Sb(SeO3)2", "space_group": "R3", "property": "electric field gradients and quadrupole couplings", "method": {"name": "r²SCAN+rVV10", "program": "dft", "known_error": "In our tests on 74 crystals, 83 quadrupole couplings of various elements lay typically 10% from the measured ones, and within 25% four times in five, though small ones can be far off."}, "notes": ["The gradients are for atoms at rest. Vzz is the tensor's principal value of largest size. A coupling is the size of eQVzz/h, for the isotope's tabulated quadrupole moment Q (Stone, IAEA, INDC(NDS)-0833, 2021). A site's number counts its element's sites in the structure's order.", "Spin–orbit coupling is left out, which can move the gradients at and beside Sb. In our tests it moved some heavy elements' by next to nothing, and Bi's in Bi₂Se₃ by over half."], "structure": {"cell": {"a": 4.98, "c": 18.724}, "sites": [["Sb", "3a", 0, 0, 0], ["Se", "3a", 0, 0, 0.2253], ["Se", "3a", 0, 0, 0.4419], ["O", "9b", 0.028, 0.6807, 0.9302], ["O", "9b", 0.0287, 0.3475, 0.0701]], "relaxed_in": "r²SCAN+rVV10", "starting_structure": "a calculated one from the Alexandria database"}, "values": {"sites": {"Sb": {"Vzz_1e21_V_per_m2": -3.4, "asymmetry": 0.0, "Vzz_axis": "along c", "isotope": "121Sb", "quadrupole_coupling_size_MHz": 44.6, "highest_NQR_line_MHz": 13.4}, "Se1": {"Vzz_1e21_V_per_m2": -31.2, "asymmetry": 0.0}, "Se2": {"Vzz_1e21_V_per_m2": -31.2, "asymmetry": 0.0}, "O1": {"Vzz_1e21_V_per_m2": 15.4, "asymmetry": 0.44, "isotope": "17O", "quadrupole_coupling_size_MHz": 9.53, "highest_NQR_line_MHz": 2.76}, "O2": {"Vzz_1e21_V_per_m2": 15.4, "asymmetry": 0.42, "isotope": "17O", "quadrupole_coupling_size_MHz": 9.54, "highest_NQR_line_MHz": 2.77}}}, "ground_state": {"method": "r²SCAN+rVV10", "program": "dft", "energy_above_hull_meV_per_atom": 127, "magnetic_order": "none"}, "notes_on_the_results": {"notes": ["By Löwdin's projections, Sb's p orbital along the axis of Vzz holds 0.56 electrons, and the two across it 0.54 each on average. These counts move charge from anions to cations, so they compare only between sites with like neighbours, and to about 0.03 electron. In our tests an imbalance of under 0.2 electron followed the gradient poorly.", "At Se1, Se2, O1 and O2, a coarser mesh of k-points may change the gradient by up to a quarter, or by 0.04 × 10²¹ V/m² where it is small."]}, "run_times": {"this_property": ["r²SCAN+rVV10 single point with electric field gradients, 2 runs (9 atoms): 14 s (1,568 k-points) and 35 s (4,000 k-points) on 16 vCPUs (AMD EPYC).", "r²SCAN+rVV10 single point (9 atoms, 700 k-points): 12 s on 16 vCPUs (AMD EPYC).", "Together these used 16 vCPU-minutes."]}}